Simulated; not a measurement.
{"formula": "Sc8C3O", "space_group": "R-3m", "property": "plasma frequency and Fermi velocity", "method": {"name": "r²SCAN", "program": "The DFT code and BoltzTraP2 26.3.1", "known_error": "In our tests on 28 metals, its plasma frequencies missed the measured ones by 13% in the median and were mostly too high, most of all in the magnets Fe and FeSn, at 1.7 and 2.6 times the measured."}, "notes": ["BoltzTraP2 interpolated the bands from 111 irreducible k-points. The sums over the Fermi surface are at 300 K, without spin–orbit coupling. The plasma frequency is Drude's, unscreened. All electrons are taken to have one mean free path λ, which isn't calculated. Correlations that make electrons heavier are left out."], "values": {"plasma_frequency_eV": 2.85, "rms_fermi_velocity_1e5_m_per_s": 3.28, "resistivity_times_mean_free_path_1e-16_ohm_m2": 19.8, "lowest_plasma_frequency_eV": 1.49, "highest_plasma_frequency_eV": 3.33, "resistivity_times_mean_free_path_along_best_axis_1e-16_ohm_m2": 14.5, "resistivity_times_mean_free_path_along_worst_axis_1e-16_ohm_m2": 73.1}, "structure": {"cell": {"a": 6.583, "c": 16.274}, "sites": [["Sc", "6c", 0, 0, 0.244], ["Sc", "18h", 0.1649, 0.8351, 0.0906], ["C", "9d", 0.5, 0, 0.5], ["O", "3b", 0, 0, 0.5]], "relaxed_in": "r²SCAN", "starting_structure": "a calculated one from the Alexandria database"}, "ground_state": {"method": "r²SCAN", "program": "dft", "energy_above_hull_meV_per_atom": 8, "magnetic_order": "none"}, "notes_on_the_results": {"notes": ["The plasma frequency is 3.33 eV in the ab plane and 1.49 along c, with a root mean square of 2.85. On their own k-mesh, these sums have 0.49 states per eV and atom at the Fermi level.", "The resistivity times λ is 14.5 × 10⁻¹⁶ Ω m² in the ab plane and 73.1 along c, with a harmonic mean of 19.8."]}, "run_times": {"this_property": ["r²SCAN single point with band energies (12 atoms, 6×6×6 k-mesh, bands at 44 k-points): 22 s on 4 vCPUs (AMD EPYC).", "r²SCAN single point with band energies, 2 runs (12 atoms, 6×6×6 k-mesh): 10 s (bands at 111 k-points) and 20 s (bands at 320 k-points) on 16 vCPUs (AMD EPYC).", "BoltzTraP2, band interpolation and Boltzmann transport, 2 runs (12 atoms, 5 bands): 3 s (44 irreducible k-points) and 4 s (111 irreducible k-points) on 4 vCPUs (Intel Xeon).", "Together these used 9.9 vCPU-minutes."]}}